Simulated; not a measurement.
{"material": "amorphous Si₁O₀.₈N₀.₈ on Ge", "family": "amorphous insulators on silicon, germanium and other cubic channels", "design": {"channel": "Ge", "host": "Si", "guest": null, "share": 0.5, "nitrogen": 0.5}, "what": "one periodic stack of amorphous Si₁O₀.₈N₀.₈ and Ge(001), with two interfaces", "formula": "Ge88N54O55Si60", "method": "A stack is periodic, with two abrupt interfaces on Ge(001), and has no native oxide, interlayer, hydrogen or fixed charge. The insulator has just enough extra anions to take the electrons of the faces' cut bonds. The insulator was melted and quenched between the faces by the learned potential PET-MAD, with every mass set to 25 u, under restraints that keep the channel whole, its back bonds free of anions, the anions apart and the film unpolarised. Then r²SCAN relaxed it for up to about eight steps at one k-point, with the channel's inner planes held, and lined up the two sides by the potentials at their atoms. The insulator's edges are medians over 5 cells of the glass alone, which PET-MAD quenched and r²SCAN relaxed. They are from PBE0 with 1/ε∞ of exact exchange, in one snapshot of PET-MAD's zero-point and 300 K vibrations. The channel's edges are HSE06's at r²SCAN's lattice, with the valence edge raised as spin–orbit coupling raises r²SCAN's. The code is our DFT code, but for the channel's lattice and spin–orbit shift and the glass's ε∞, which are VASP's.", "check_against_measurements": {"summary": "This method failed its check, against internal photoemission from one group on 12 channels and photoemission from seven groups on silicon. Between channels, a change in the insulator's conduction edge over the channel's valence edge was 0.68 eV off (root mean square), where 0.5 was allowed and predicting no change gives 0.70. A change of insulator was 0.69 eV off for electrons, against 0.64, and 0.87 for holes, against 0.92. Without silica, both were about twice as far off as predicting no change. Against internal photoemission, the conduction edges of insulators other than silica lay 0.5 eV too low on silicon, on average, and 0.5 eV too high on germanium. Barriers for holes were 0.7 eV too high on average, and Al₂O₃'s and HfO₂'s on silicon 0.9 to 2.3 eV too high. Nine of the alloy channels weren't compared, SiGe among them. The channel's gap, which the barrier for electrons subtracts, is unchecked, as are the density, the permittivity and the bonds.", "properties": {}}, "caveats": ["The potential feels no long-range field, and it sets where the ions near the interface end up, and so the interface's dipole. Melting eight pairs again in r²SCAN moved their mean barriers by up to 0.7 eV, and the standard errors leave that out.", "A stack has a gap if r²SCAN gives it over 0.3 eV at its one k-point. The others are averaged in, and the mean is unsound if they are the majority.", "By our own rule, a cell is partly crystallised if its cations' strongest Bragg peak is over half a perfect crystal's. Glassy ones have 0.15 to 0.4 of it, and some lie between.", "The hybrid's gaps of these glasses can miss those of real films by about 2 eV either way. Silica's is 9.9 eV against a measured 8.9 (Afanas'ev and Stesmans, 2000)."], "this_stack": {"electron_barrier_ev": 3.486, "hole_barrier_ev": 2.324, "r2scan_gap_at_one_k_point_ev": 0.482}, "mean_of_all_stacks": {"electron_barrier_ev": null, "hole_barrier_ev": null, "percent_with_a_gap": 20.0}, "partly_crystallised": false, "strongest_bragg_peak_of_the_cations": 0.163, "mean_atom_of_the_channel_faces": {"bonds_to_insulator_anions": 1.875, "bonds_to_insulator_cations": 0.125, "bonds_along_the_face": 0.0, "share_with_under_four_bonds": 0.188}, "largest_force_left_ev_angstrom": 0.088, "quench_ps": 13.8, "structure_from_learned_potential": {"lattice_angstrom": [[11.361, 0.0, 0.0], [0.0, 11.361, 0.0], [0.0, 0.0, 32.636]], "sites_fractional": [["Ge", 0.9983, 0.9987, 0.4397], ["Ge", 0.2925, 0.316, 0.4526], ["Ge", 0.0126, 0.5079, 0.4307], ["Ge", 0.2308, 0.7281, 0.4227], ["Ge", 0.5258, 0.0256, 0.4372], ["Ge", 0.7338, 0.2081, 0.4459], ["Ge", 0.4977, 0.5131, 0.4282], ["Ge", 0.7093, 0.7211, 0.4255], ["Ge", 0.141, 0.3725, 0.3948], ["Ge", 0.3753, 0.1435, 0.4012], ["Ge", 0.1197, 0.8834, 0.3894], ["Ge", 0.3747, 0.6215, 0.3824], ["Ge", 0.6343, 0.3668, 0.3974], ["Ge", 0.8746, 0.1267, 0.3953], ["Ge", 0.6235, 0.888, 0.3893], ["Ge", 0.8687, 0.6204, 0.3885], ["Ge", 0.004, 0.25, 0.3515], ["Ge", 0.2565, 0.0103, 0.3512], ["Ge", 0.9964, 0.7512, 0.3477], ["Ge", 0.2457, 0.4946, 0.3454], ["Ge", 0.5011, 0.2527, 0.3516], ["Ge", 0.7572, 0.004, 0.3481], ["Ge", 0.503, 0.757, 0.3464], ["Ge", 0.7466, 0.4905, 0.3482], ["Ge", 0.125, 0.125, 0.3046], ["Ge", 0.375, 0.375, 0.3046], ["Ge", 0.125, 0.625, 0.3046], ["Ge", 0.375, 0.875, 0.3046], ["Ge", 0.625, 0.125, 0.3046], ["Ge", 0.875, 0.375, 0.3046], ["Ge", 0.625, 0.625, 0.3046], ["Ge", 0.875, 0.875, 0.3046], ["Ge", 0.0, 0.0, 0.2611], ["Ge", 0.25, 0.25, 0.2611], ["Ge", 0.0, 0.5, 0.2611], ["Ge", 0.25, 0.75, 0.2611], ["Ge", 0.5, 0.0, 0.2611], ["Ge", 0.75, 0.25, 0.2611], ["Ge", 0.5, 0.5, 0.2611], ["Ge", 0.75, 0.75, 0.2611], ["Ge", 0.125, 0.375, 0.2176], ["Ge", 0.375, 0.125, 0.2176], ["Ge", 0.125, 0.875, 0.2176], ["Ge", 0.375, 0.625, 0.2176], ["Ge", 0.625, 0.375, 0.2176], ["Ge", 0.875, 0.125, 0.2176], ["Ge", 0.625, 0.875, 0.2176], ["Ge", 0.875, 0.625, 0.2176], ["Ge", 0.0, 0.25, 0.1741], ["Ge", 0.25, 0.0, 0.1741], ["Ge", 0.0, 0.75, 0.1741], ["Ge", 0.25, 0.5, 0.1741], ["Ge", 0.5, 0.25, 0.1741], ["Ge", 0.75, 0.0, 0.1741], ["Ge", 0.5, 0.75, 0.1741], ["Ge", 0.75, 0.5, 0.1741], ["Ge", 0.125, 0.125, 0.1305], ["Ge", 0.375, 0.375, 0.1305], ["Ge", 0.125, 0.625, 0.1305], ["Ge", 0.375, 0.875, 0.1305], ["Ge", 0.625, 0.125, 0.1305], ["Ge", 0.875, 0.375, 0.1305], ["Ge", 0.625, 0.625, 0.1305], ["Ge", 0.875, 0.875, 0.1305], ["Ge", 0.9971, 0.0071, 0.0863], ["Ge", 0.2501, 0.2485, 0.0853], ["Ge", 0.9994, 0.4988, 0.0838], ["Ge", 0.2486, 0.7501, 0.0851], ["Ge", 0.4919, 0.0078, 0.0878], ["Ge", 0.76, 0.2416, 0.0861], ["Ge", 0.5007, 0.505, 0.0863], ["Ge", 0.75, 0.7487, 0.091], ["Ge", 0.1149, 0.3615, 0.0396], ["Ge", 0.3726, 0.1225, 0.0378], ["Ge", 0.1284, 0.889, 0.043], ["Ge", 0.3802, 0.632, 0.0405], ["Ge", 0.6246, 0.3652, 0.0474], ["Ge", 0.8868, 0.1308, 0.0362], ["Ge", 0.6156, 0.8688, 0.0536], ["Ge", 0.8805, 0.6485, 0.0435], ["Ge", 0.085, 0.1786, 0.9953], ["Ge", 0.2686, 0.97, 0.9931], ["Ge", 0.9781, 0.7972, 0.9999], ["Ge", 0.281, 0.467, 0.0079], ["Ge", 0.4884, 0.2713, 0.9991], ["Ge", 0.7472, 0.9766, 0.0112], ["Ge", 0.4967, 0.7771, 0.9998], ["Ge", 0.7307, 0.4657, 0.9923], ["O", 0.1035, 0.2399, 0.9453], ["Si", 0.3122, 0.6831, 0.6558], ["Si", 0.2023, 0.1334, 0.6774], ["O", 0.2783, 0.0779, 0.7148], ["Si", 0.5872, 0.3559, 0.7106], ["Si", 0.6857, 0.8316, 0.5645], ["N", 0.1747, 0.6455, 0.5471], ["O", 0.9946, 0.7646, 0.5924], ["O", 0.9084, 0.1914, 0.7568], ["Si", 0.953, 0.4017, 0.5891], ["O", 0.448, 0.9122, 0.4654], ["O", 0.935, 0.1619, 0.6395], ["N", 0.2195, 0.5776, 0.6294], ["N", 0.3985, 0.3951, 0.9857], ["Si", 0.5094, 0.2489, 0.9047], ["Si", 0.0659, 0.2619, 0.8985], ["N", 0.8268, 0.4253, 0.5418], ["O", 0.8149, 0.8375, 0.7535], ["N", 0.0146, 0.3153, 0.5483], ["Si", 0.2976, 0.3915, 0.8782], ["Si", 0.5883, 0.0994, 0.7028], ["O", 0.6225, 0.0284, 0.9819], ["Si", 0.8031, 0.2301, 0.7251], ["Si", 0.987, 0.616, 0.7347], ["N", 0.9721, 0.9277, 0.9015], ["O", 0.2417, 0.3435, 0.5777], ["O", 0.0542, 0.9329, 0.5448], ["O", 0.1632, 0.3397, 0.8742], ["O", 0.0298, 0.5719, 0.7817], ["Si", 0.2442, 0.0464, 0.7615], ["O", 0.6475, 0.4775, 0.5949], ["Si", 0.9879, 0.0311, 0.6455], ["N", 0.2228, 0.6259, 0.8301], ["Si", 0.3329, 0.8679, 0.922], ["O", 0.136, 0.1322, 0.7758], ["Si", 0.1436, 0.4749, 0.6582], ["N", 0.8189, 0.8645, 0.9728], ["Si", 0.6928, 0.4594, 0.5495], ["N", 0.7468, 0.6916, 0.8271], ["N", 0.3987, 0.4422, 0.4683], ["Si", 0.6426, 0.1081, 0.9412], ["O", 0.9647, 0.9893, 0.8152], ["O", 0.7559, 0.768, 0.6012], ["N", 0.374, 0.4298, 0.8339], ["N", 0.1692, 0.9118, 0.7608], ["Si", 0.0791, 0.9042, 0.8034], ["N", 0.6184, 0.4776, 0.8054], ["Si", 0.6543, 0.4755, 0.8957], ["O", 0.0312, 0.774, 0.8082], ["Si", 0.5622, 0.5912, 0.6856], ["O", 0.5494, 0.9896, 0.8248], ["N", 0.767, 0.7048, 0.4786], ["O", 0.606, 0.7386, 0.9617], ["O", 0.914, 0.9654, 0.6102], ["N", 0.5229, 0.234, 0.6885], ["O", 0.1283, 0.6117, 0.4518], ["O", 0.9522, 0.5208, 0.935], ["Si", 0.377, 0.3859, 0.5793], ["O", 0.8103, 0.5797, 0.6421], ["O", 0.4403, 0.625, 0.7908], ["Si", 0.0295, 0.6581, 0.5621], ["O", 0.8327, 0.3669, 0.618], ["O", 0.4338, 0.3667, 0.6239], ["O", 0.8448, 0.6068, 0.7403], ["Si", 0.9621, 0.6547, 0.9168], ["Si", 0.8748, 0.7931, 0.4974], ["O", 0.733, 0.1187, 0.7046], ["N", 0.2454, 0.4056, 0.6921], ["N", 0.3036, 0.1779, 0.6416], ["N", 0.5168, 0.2301, 0.809], ["N", 0.6178, 0.6472, 0.7334], ["Si", 0.5187, 0.3633, 0.827], ["Si", 0.0496, 0.2167, 0.7495], ["N", 0.3623, 0.7295, 0.6078], ["N", 0.0495, 0.3773, 0.6334], ["N", 0.0485, 0.6347, 0.8744], ["Si", 0.7336, 0.5481, 0.8267], ["N", 0.6288, 0.1087, 0.4664], ["O", 0.2593, 0.9884, 0.504], ["N", 0.5686, 0.3655, 0.8784], ["O", 0.8369, 0.2489, 0.4856], ["Si", 0.3246, 0.5468, 0.8041], ["Si", 0.1549, 0.4423, 0.735], ["O", 0.1487, 0.9475, 0.8457], ["N", 0.5724, 0.6463, 0.4489], ["O", 0.7807, 0.0668, 0.9284], ["N", 0.2676, 0.5154, 0.7574], ["Si", 0.8197, 0.9276, 0.9179], ["O", 0.8757, 0.3157, 0.6939], ["Si", 0.0747, 0.6458, 0.8216], ["Si", 0.8638, 0.4345, 0.9094], ["Si", 0.636, 0.652, 0.4967], ["Si", 0.7479, 0.7257, 0.963], ["O", 0.6946, 0.3124, 0.7407], ["O", 0.3686, 0.2836, 0.9018], ["N", 0.7784, 0.6163, 0.9987], ["O", 0.6049, 0.682, 0.6506], ["N", 0.2111, 0.9602, 0.9388], ["O", 0.5224, 0.1584, 0.6099], ["N", 0.5591, 0.1012, 0.8976], ["Si", 0.419, 0.849, 0.5832], ["O", 0.213, 0.2899, 0.4991], ["N", 0.6367, 0.4556, 0.675], ["N", 0.2298, 0.7689, 0.9035], ["Si", 0.1601, 0.2708, 0.5458], ["N", 0.0185, 0.7611, 0.7214], ["Si", 0.356, 0.4879, 0.7148], ["Si", 0.5593, 0.9667, 0.8733], ["N", 0.3668, 0.979, 0.6032], ["N", 0.8169, 0.7066, 0.9153], ["Si", 0.1396, 0.6864, 0.498], ["Si", 0.4961, 0.0941, 0.7939], ["N", 0.2566, 0.7808, 0.6885], ["O", 0.0595, 0.0769, 0.4829], ["N", 0.489, 0.4437, 0.7368], ["N", 0.9937, 0.707, 0.5124], ["Si", 0.2479, 0.0735, 0.6066], ["N", 0.0635, 0.5241, 0.7035], ["Si", 0.913, 0.3494, 0.5092], ["Si", 0.7355, 0.4599, 0.6354], ["N", 0.6901, 0.8798, 0.8881], ["Si", 0.7447, 0.7063, 0.6443], ["O", 0.6128, 0.7367, 0.5362], ["Si", 0.4548, 0.4591, 0.5171], ["Si", 0.5126, 0.0169, 0.6175], ["Si", 0.2845, 0.6186, 0.582], ["O", 0.5525, 0.0062, 0.6663], ["N", 0.5676, 0.9058, 0.5867], ["N", 0.4117, 0.595, 0.6832], ["N", 0.8208, 0.87, 0.5396], ["O", 0.4412, 0.8944, 0.8906], ["N", 0.7345, 0.4352, 0.9385], ["Si", 0.205, 0.6341, 0.8823], ["O", 0.5481, 0.0598, 0.7479], ["O", 0.0863, 0.3486, 0.7636], ["O", 0.2705, 0.5192, 0.903], ["Si", 0.7516, 0.717, 0.7332], ["N", 0.2481, 0.7703, 0.4763], ["O", 0.9507, 0.97, 0.6899], ["O", 0.6138, 0.6148, 0.8909], ["Si", 0.8979, 0.8522, 0.711], ["O", 0.3889, 0.8195, 0.5362], ["N", 0.039, 0.7439, 0.9513], ["N", 0.576, 0.2418, 0.9532], ["O", 0.9146, 0.8789, 0.4599], ["N", 0.7878, 0.4718, 0.8662], ["Si", 0.9844, 0.275, 0.6643], ["N", 0.3806, 0.5239, 0.5581], ["O", 0.9763, 0.4345, 0.4759], ["O", 0.0432, 0.1462, 0.8717], ["Si", 0.024, 0.0126, 0.8607], ["Si", 0.1579, 0.8153, 0.7205], ["O", 0.3549, 0.0553, 0.7907], ["N", 0.1386, 0.0341, 0.6423], ["Si", 0.9427, 0.8848, 0.5716], ["Si", 0.1348, 0.0312, 0.5227], ["N", 0.1798, 0.1258, 0.5611], ["O", 0.9824, 0.5411, 0.5827], ["N", 0.6, 0.5106, 0.5141], ["Si", 0.1075, 0.8553, 0.9222], ["N", 0.0854, 0.2096, 0.6981], ["Si", 0.5474, 0.5572, 0.7679], ["O", 0.9345, 0.317, 0.9005], ["N", 0.3845, 0.8606, 0.9726], ["Si", 0.7113, 0.7266, 0.8755], ["Si", 0.4436, 0.2353, 0.6434], ["O", 0.4605, 0.3317, 0.542], ["Si", 0.3408, 0.8761, 0.4946], ["N", 0.7908, 0.7777, 0.6853]]}, "structure_after_r2scan": {"lattice_angstrom": [[11.361, 0.0, 0.0], [0.0, 11.361, 0.0], [0.0, 0.0, 32.636]], "sites_fractional": [["Ge", 0.9919, 0.99, 0.4388], ["Ge", 0.2753, 0.3157, 0.4512], ["Ge", 0.0025, 0.5091, 0.4313], ["Ge", 0.2269, 0.7248, 0.4221], ["Ge", 0.5215, 0.0264, 0.4372], ["Ge", 0.7344, 0.2035, 0.4442], ["Ge", 0.489, 0.5108, 0.429], ["Ge", 0.6962, 0.7198, 0.4255], ["Ge", 0.1308, 0.3767, 0.3942], ["Ge", 0.3723, 0.1459, 0.4021], ["Ge", 0.1181, 0.8806, 0.3894], ["Ge", 0.3716, 0.619, 0.3823], ["Ge", 0.6308, 0.367, 0.3995], ["Ge", 0.8721, 0.1209, 0.3942], ["Ge", 0.6167, 0.8882, 0.3897], ["Ge", 0.8586, 0.6221, 0.3892], ["Ge", 0.0009, 0.2472, 0.3506], ["Ge", 0.2552, 0.01, 0.3511], ["Ge", 0.9936, 0.7488, 0.3479], ["Ge", 0.2426, 0.4933, 0.3447], ["Ge", 0.5001, 0.253, 0.3517], ["Ge", 0.7531, 0.9995, 0.3473], ["Ge", 0.5009, 0.7553, 0.3461], ["Ge", 0.743, 0.4878, 0.3481], ["Ge", 0.125, 0.125, 0.3046], ["Ge", 0.375, 0.375, 0.3046], ["Ge", 0.125, 0.625, 0.3046], ["Ge", 0.375, 0.875, 0.3046], ["Ge", 0.625, 0.125, 0.3046], ["Ge", 0.875, 0.375, 0.3046], ["Ge", 0.625, 0.625, 0.3046], ["Ge", 0.875, 0.875, 0.3046], ["Ge", 0.0, 0.0, 0.2611], ["Ge", 0.25, 0.25, 0.2611], ["Ge", 0.0, 0.5, 0.2611], ["Ge", 0.25, 0.75, 0.2611], ["Ge", 0.5, 0.0, 0.2611], ["Ge", 0.75, 0.25, 0.2611], ["Ge", 0.5, 0.5, 0.2611], ["Ge", 0.75, 0.75, 0.2611], ["Ge", 0.125, 0.375, 0.2176], ["Ge", 0.375, 0.125, 0.2176], ["Ge", 0.125, 0.875, 0.2176], ["Ge", 0.375, 0.625, 0.2176], ["Ge", 0.625, 0.375, 0.2176], ["Ge", 0.875, 0.125, 0.2176], ["Ge", 0.625, 0.875, 0.2176], ["Ge", 0.875, 0.625, 0.2176], ["Ge", 0.0, 0.25, 0.1741], ["Ge", 0.25, 0.0, 0.1741], ["Ge", 0.0, 0.75, 0.1741], ["Ge", 0.25, 0.5, 0.1741], ["Ge", 0.5, 0.25, 0.1741], ["Ge", 0.75, 0.0, 0.1741], ["Ge", 0.5, 0.75, 0.1741], ["Ge", 0.75, 0.5, 0.1741], ["Ge", 0.125, 0.125, 0.1305], ["Ge", 0.375, 0.375, 0.1305], ["Ge", 0.125, 0.625, 0.1305], ["Ge", 0.375, 0.875, 0.1305], ["Ge", 0.625, 0.125, 0.1305], ["Ge", 0.875, 0.375, 0.1305], ["Ge", 0.625, 0.625, 0.1305], ["Ge", 0.875, 0.875, 0.1305], ["Ge", 0.9966, 0.0082, 0.086], ["Ge", 0.2518, 0.2469, 0.0849], ["Ge", 0.0022, 0.4957, 0.0838], ["Ge", 0.2484, 0.7496, 0.0854], ["Ge", 0.4934, 0.006, 0.0877], ["Ge", 0.7613, 0.2401, 0.0863], ["Ge", 0.5005, 0.504, 0.0865], ["Ge", 0.752, 0.7461, 0.0912], ["Ge", 0.1176, 0.3594, 0.039], ["Ge", 0.3752, 0.1209, 0.0366], ["Ge", 0.1279, 0.8885, 0.0432], ["Ge", 0.3805, 0.6317, 0.0405], ["Ge", 0.6231, 0.3617, 0.0482], ["Ge", 0.8886, 0.1328, 0.0351], ["Ge", 0.6189, 0.8672, 0.0536], ["Ge", 0.8806, 0.6429, 0.0438], ["Ge", 0.0903, 0.1752, 0.9958], ["Ge", 0.2722, 0.9639, 0.9937], ["Ge", 0.9787, 0.7898, 0.0005], ["Ge", 0.2884, 0.4631, 0.0082], ["Ge", 0.4914, 0.2693, 0.998], ["Ge", 0.7503, 0.9746, 0.0113], ["Ge", 0.5007, 0.7745, 0.0005], ["Ge", 0.7239, 0.4643, 0.9921], ["O", 0.1107, 0.2404, 0.9464], ["Si", 0.3062, 0.6806, 0.656], ["Si", 0.1975, 0.1253, 0.6782], ["O", 0.274, 0.071, 0.7155], ["Si", 0.5863, 0.3547, 0.7073], ["Si", 0.6787, 0.8344, 0.5647], ["N", 0.1637, 0.647, 0.5468], ["O", 0.9769, 0.7539, 0.5913], ["O", 0.9035, 0.1888, 0.7567], ["Si", 0.959, 0.3933, 0.5919], ["O", 0.442, 0.9117, 0.4647], ["O", 0.9313, 0.1576, 0.6403], ["N", 0.2102, 0.576, 0.6303], ["N", 0.4136, 0.4032, 0.9864], ["Si", 0.513, 0.2409, 0.9035], ["Si", 0.0711, 0.2585, 0.8995], ["N", 0.7981, 0.4218, 0.5283], ["O", 0.8047, 0.8312, 0.749], ["N", 0.0017, 0.3111, 0.5484], ["Si", 0.3018, 0.386, 0.8783], ["Si", 0.5826, 0.0975, 0.7014], ["O", 0.6241, 0.0215, 0.9817], ["Si", 0.7984, 0.2261, 0.7245], ["Si", 0.9851, 0.6087, 0.7374], ["N", 0.9751, 0.9213, 0.9031], ["O", 0.2282, 0.3359, 0.5767], ["O", 0.0528, 0.9171, 0.5434], ["O", 0.1664, 0.3365, 0.8745], ["O", 0.0341, 0.5658, 0.7836], ["Si", 0.2406, 0.041, 0.7624], ["O", 0.6255, 0.4309, 0.5896], ["Si", 0.9822, 0.0251, 0.6444], ["N", 0.2261, 0.6212, 0.831], ["Si", 0.3361, 0.8617, 0.9228], ["O", 0.1317, 0.1261, 0.7767], ["Si", 0.1396, 0.4721, 0.6602], ["N", 0.8211, 0.8596, 0.9738], ["Si", 0.6684, 0.438, 0.5433], ["N", 0.7484, 0.684, 0.8273], ["N", 0.3794, 0.4422, 0.4668], ["Si", 0.6442, 0.1001, 0.9409], ["O", 0.9652, 0.985, 0.8178], ["O", 0.7454, 0.8048, 0.6071], ["N", 0.3774, 0.4245, 0.8342], ["N", 0.1659, 0.9066, 0.7622], ["Si", 0.0777, 0.8984, 0.8051], ["N", 0.6206, 0.47, 0.8047], ["Si", 0.6565, 0.4686, 0.8957], ["O", 0.0298, 0.7682, 0.8101], ["Si", 0.5571, 0.5895, 0.6844], ["O", 0.5473, 0.9818, 0.8239], ["N", 0.7535, 0.7025, 0.4781], ["O", 0.607, 0.7327, 0.9619], ["O", 0.9159, 0.9683, 0.6061], ["N", 0.5203, 0.2324, 0.686], ["O", 0.1204, 0.6134, 0.4506], ["O", 0.9529, 0.5154, 0.9354], ["Si", 0.3623, 0.3813, 0.5784], ["O", 0.7766, 0.5818, 0.6213], ["O", 0.4428, 0.6178, 0.7907], ["Si", 0.017, 0.651, 0.5602], ["O", 0.8294, 0.3667, 0.6137], ["O", 0.4185, 0.3632, 0.6231], ["O", 0.8437, 0.5964, 0.7459], ["Si", 0.9643, 0.6489, 0.9175], ["Si", 0.8643, 0.7877, 0.4959], ["O", 0.7277, 0.115, 0.704], ["N", 0.2418, 0.4025, 0.6929], ["N", 0.2963, 0.1712, 0.6419], ["N", 0.5167, 0.2218, 0.8106], ["N", 0.6161, 0.6393, 0.7325], ["Si", 0.5211, 0.3566, 0.8269], ["Si", 0.0459, 0.2118, 0.7507], ["N", 0.3522, 0.7272, 0.6074], ["N", 0.0468, 0.3725, 0.6354], ["N", 0.0528, 0.6295, 0.8757], ["Si", 0.7357, 0.5407, 0.8262], ["N", 0.6301, 0.1045, 0.466], ["O", 0.257, 0.9859, 0.5054], ["N", 0.5725, 0.3585, 0.8779], ["O", 0.8501, 0.2381, 0.4803], ["Si", 0.3269, 0.5414, 0.8046], ["Si", 0.1536, 0.437, 0.7365], ["O", 0.15, 0.9398, 0.8473], ["N", 0.558, 0.6492, 0.4493], ["O", 0.7818, 0.058, 0.9283], ["N", 0.2684, 0.5084, 0.7583], ["Si", 0.8213, 0.9185, 0.9181], ["O", 0.8708, 0.3112, 0.6931], ["Si", 0.0778, 0.6412, 0.8231], ["Si", 0.8657, 0.4282, 0.9095], ["Si", 0.624, 0.6492, 0.4974], ["Si", 0.7489, 0.7219, 0.9632], ["O", 0.6904, 0.3109, 0.7386], ["O", 0.3723, 0.278, 0.9022], ["N", 0.7776, 0.6123, 0.9988], ["O", 0.5953, 0.6871, 0.6509], ["N", 0.214, 0.9532, 0.9396], ["O", 0.5105, 0.1562, 0.6078], ["N", 0.5617, 0.0931, 0.8971], ["Si", 0.4096, 0.8459, 0.582], ["O", 0.1984, 0.2801, 0.4976], ["N", 0.6351, 0.4561, 0.6713], ["N", 0.233, 0.7618, 0.9053], ["Si", 0.1471, 0.2632, 0.5447], ["N", 0.0164, 0.7535, 0.7232], ["Si", 0.3538, 0.4838, 0.7148], ["Si", 0.5608, 0.9592, 0.8724], ["N", 0.3563, 0.9751, 0.6019], ["N", 0.82, 0.7055, 0.9155], ["Si", 0.1311, 0.687, 0.4974], ["Si", 0.4935, 0.0878, 0.7936], ["N", 0.2525, 0.7774, 0.6893], ["O", 0.054, 0.0647, 0.4823], ["N", 0.4891, 0.4399, 0.7349], ["N", 0.9832, 0.7012, 0.5105], ["Si", 0.2379, 0.0688, 0.6067], ["N", 0.0589, 0.5171, 0.7055], ["Si", 0.9058, 0.3461, 0.5073], ["Si", 0.7199, 0.4524, 0.6273], ["N", 0.6907, 0.8726, 0.8878], ["Si", 0.7341, 0.7055, 0.6407], ["O", 0.6137, 0.7261, 0.54], ["Si", 0.4329, 0.4589, 0.5159], ["Si", 0.5019, 0.0152, 0.6159], ["Si", 0.2718, 0.6174, 0.5824], ["O", 0.5462, 0.0048, 0.6645], ["N", 0.5551, 0.908, 0.5833], ["N", 0.4062, 0.5915, 0.6828], ["N", 0.8138, 0.8645, 0.5384], ["O", 0.4429, 0.8878, 0.8907], ["N", 0.7366, 0.4295, 0.9387], ["Si", 0.2096, 0.6279, 0.8833], ["O", 0.5407, 0.0586, 0.7466], ["O", 0.0849, 0.3427, 0.765], ["O", 0.2765, 0.5134, 0.9034], ["Si", 0.7514, 0.7022, 0.7324], ["N", 0.2398, 0.7709, 0.4755], ["O", 0.94, 0.9562, 0.6867], ["O", 0.6163, 0.6083, 0.8914], ["Si", 0.8946, 0.8368, 0.7084], ["O", 0.3834, 0.8108, 0.535], ["N", 0.0408, 0.7377, 0.9521], ["N", 0.5783, 0.2343, 0.9523], ["O", 0.9037, 0.8713, 0.4576], ["N", 0.7903, 0.4657, 0.8663], ["Si", 0.9823, 0.2679, 0.6659], ["N", 0.362, 0.5196, 0.5579], ["O", 0.9837, 0.4314, 0.4769], ["O", 0.0512, 0.1398, 0.8741], ["Si", 0.0273, 0.0072, 0.8628], ["Si", 0.1548, 0.8094, 0.722], ["O", 0.3517, 0.0513, 0.7914], ["N", 0.1322, 0.0282, 0.6431], ["Si", 0.9363, 0.8778, 0.57], ["Si", 0.1288, 0.0219, 0.5226], ["N", 0.1657, 0.1192, 0.5611], ["O", 0.9745, 0.5295, 0.5789], ["N", 0.5751, 0.5111, 0.5128], ["Si", 0.1102, 0.8487, 0.9232], ["N", 0.082, 0.203, 0.6994], ["Si", 0.5482, 0.5492, 0.7673], ["O", 0.9388, 0.3117, 0.9011], ["N", 0.3892, 0.8579, 0.9731], ["Si", 0.7132, 0.7203, 0.8754], ["Si", 0.4348, 0.2321, 0.6422], ["O", 0.4421, 0.3295, 0.5397], ["Si", 0.336, 0.8736, 0.4942], ["N", 0.8031, 0.7413, 0.6836]]}, "definitions": "The barrier for holes is the channel's valence edge less the insulator's, and that for electrons is the insulator's conduction edge less the channel's. By our own rule, the glass's valence edge passes over one filled level for every 20 anions, which in oxides usually puts it 0.2 to 0.7 eV under the highest, and with nitrogen can put it further. Its conduction edge passes over up to as many empty levels that are spread over fewer than ten atoms.", "notes_on_the_results": {"why_null": "Most of this design's stacks have no gap, so charge can cross their interfaces and pin the line-up. The mean barriers are left null, as are those of each stack with no gap."}, "run_times": ["r²SCAN and HSE06 on the channel's crystal in our DFT code (8 atoms): 44 s on 16 vCPUs (Intel Xeon).", "melt, quench and vibrations of the glass with PET-MAD, 6 runs (125 atoms): 1,807 to 3,124 s each on 4 vCPUs (AMD EPYC).", "r²SCAN relaxation of the glass in our DFT code, 5 runs (125 atoms): 89 to 434 s each on 16 vCPUs (AMD EPYC).", "levels of the glass in our DFT code, once with HSE06 and twice with dielectric-dependent PBE0, 5 runs (125 atoms): 281 to 481 s each on 16 vCPUs (AMD EPYC, Intel Xeon).", "r²SCAN relaxation of the glass in our DFT code, with no result: 279 s on 16 vCPUs (AMD EPYC).", "melt and quench of the insulator on the channel with PET-MAD, 10 runs (257 atoms): 846 to 3,329 s each on 16 vCPUs (AMD EPYC, Intel Xeon).", "r²SCAN relaxation of the stack in our DFT code, 10 runs (257 atoms): 271 to 1,049 s each on 16 vCPUs (AMD EPYC, Intel Xeon)."]}